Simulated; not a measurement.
{"material": "amorphous SiO₂/largely crystalline HfO₂ with an oxide layer of 75% Lu and 25% La", "family": "dipole layers between amorphous silica and largely crystalline hafnia", "design": {"dopant": "La", "codopant": "Lu", "share": 75}, "added_cations_1e14_per_cm2": {"La": 1.81, "Lu": 5.44}, "method": "Learned potentials made this structure. NEP89 quenched the two films, and PET-MAD relaxed them, and then, with every mass set to 25 u, melted the middle of the stack at 5000 K, held it at 3200 K for 4.5 ps, cooled it to 1400 K in 9 ps and then to 100 K, and relaxed it. r²SCAN at 500 eV (PAW, Γ point, dipole correction) then relaxed it for up to 12 steps, towards 0.12 eV/Å. Atoms tagged 0 stayed where the potentials put them, and those tagged 2 moved as one body. The undoped stacks' and crystalline oxides' values were calculated beforehand in the DFT code, with the same PAW files. A threshold shift is the vacuum step of a blank, which is the same stack with a layer of HfO₂, less this stack's.", "check_against_measurements": "This method missed its check: for six elements, differences between mean shifts were 0.32 V off, where 0.25 was allowed and predicting no change gives 0.44. That supports a large change's direction, and not its size. The other quantities are unchecked. No measured shift was compared for Lu.", "limits": "There is no silicon channel, gate metal or fixed charge, and the layer was put at the interface by hand. The potentials have no explicit long-range electrostatics. PET-MAD's energies favour large dipoles more than r²SCAN's do, so it probably exaggerates differences between layers. The slab's free faces can set its gap. The melt's height is fixed by an assumed volume for each oxide, which the added thickness mostly repeats.", "note": "This is one small glass. Its step scatters from glass to glass by 0.6 to 1.2 V, depending on the layer, so only the mean of many is a prediction. A state's shares are as the DFT code divides it among the atoms, and another division would give other shares.", "zero_of_the_shifts": "The blank only adds HfO₂ to HfO₂, which should shift nothing, yet its vacuum step lies 0.26 ± 0.05 V from that of the stack with no layer, for an unknown cause. So the zero of these shifts is unsure by about that much, and those from the blank were mostly more negative than the measured ones.", "threshold_shift_of_all_cells_V": {"mean": -0.294, "standard_error": 0.073, "cells": 128, "mean_from_the_stack_with_no_layer": -0.029}, "r2SCAN": {"vacuum_step_hafnia_less_silica_eV": -2.327, "slab_gap_eV": 3.516, "highest_filled_state_shares": {"O": 0.92, "Si": 0.04, "Hf": 0.0, "Lu": 0.05, "La": 0.0}, "lowest_empty_state_shares": {"O": 0.4, "Si": 0.0, "Hf": 0.6, "Lu": 0.0, "La": 0.0}, "threshold_shift_V": 1.051, "largest_force_left_eV_per_angstrom": 0.276, "dopants": {"La": {"effective_coordination_number": 5.33, "oxygen_bond_angstrom": 2.424, "share_of_its_oxygens_on_Si": 0.4, "share_of_its_oxygens_on_Hf": 0.8}, "Lu": {"effective_coordination_number": 5.65, "oxygen_bond_angstrom": 2.236, "share_of_its_oxygens_on_Si": 0.57, "share_of_its_oxygens_on_Hf": 0.54}}, "Si_O_Si_bridges": 38, "oxygens_on_one_Si": 20, "O_O_bonds": 0}, "structure_from_the_learned_potentials": {"cell_angstrom": [10.5, 10.5, 29.0], "elements": "O O O O O O Si O Si Si Si O O O O O Si Si Si O O O O O O Si Si Si O O O Si O O O O Si O O O O Si O O O O Si Si O O Si Si O O Si O O O O O Si Si Si Si O O O Si O O O Si O O Hf O O Hf Hf Hf O O O Hf O O O O Hf O O O Hf O O Hf O O O O Hf O Hf O O Hf O O O O O O Hf Hf Hf O Hf Hf O O O Hf Hf O Hf O O O Hf O Hf O O O O O O O O Hf Hf O O Hf O O O O Lu Lu O O O Lu O O O La La O Lu Lu O Lu", "tags": "01000110010010111010110110011101111010000110111101110000110000011010101022221112112112212212212122211122122221112211111112221112121121212122221111111111111111111111", "positions_angstrom": [[2.609, 7.785, 8.23], [6.154, 5.866, 11.665], [5.663, 5.964, 8.447], [4.306, 8.141, 6.282], [8.296, 1.01, 6.118], [6.646, 10.292, 12.9], [9.188, 3.269, 11.167], [8.242, 5.737, 7.442], [5.286, 4.387, 8.381], [6.909, 1.203, 18.567], [10.488, 8.053, 6.396], [6.395, 3.799, 7.371], [9.737, 3.278, 12.697], [2.153, 3.563, 5.662], [5.377, 3.892, 9.947], [9.48, 9.823, 10.565], [4.945, 3.691, 14.286], [8.825, 5.439, 5.956], [1.277, 7.366, 9.07], [3.838, 4.085, 7.719], [3.797, 1.422, 9.089], [1.544, 9.707, 15.513], [0.274, 1.742, 5.952], [7.614, 3.69, 11.288], [2.923, 1.033, 11.579], [6.728, 1.001, 6.449], [0.624, 3.317, 6.196], [1.036, 8.668, 14.323], [7.806, 6.701, 9.754], [9.391, 1.831, 10.495], [6.477, 1.127, 8.076], [5.204, 0.584, 9.013], [8.676, 4.736, 14.74], [5.711, 0.35, 10.526], [6.238, 2.982, 15.022], [6.797, 8.0, 7.466], [0.879, 4.203, 9.284], [1.538, 8.068, 5.878], [9.853, 0.628, 8.146], [2.889, 5.972, 6.207], [6.051, 10.086, 6.025], [2.52, 1.617, 10.154], [1.236, 0.582, 9.852], [4.785, 4.361, 5.302], [1.935, 3.142, 9.96], [1.363, 5.734, 9.222], [9.931, 3.78, 14.222], [10.079, 0.539, 9.746], [9.567, 6.902, 5.658], [10.029, 4.271, 10.212], [5.727, 9.717, 11.681], [7.291, 6.988, 11.264], [9.976, 4.324, 5.626], [4.895, 9.647, 8.346], [7.15, 6.618, 8.259], [6.222, 2.207, 5.465], [9.546, 2.511, 15.269], [1.354, 8.086, 10.47], [7.487, 4.775, 5.193], [0.604, 3.731, 7.75], [3.409, 4.463, 6.185], [5.507, 8.925, 7.028], [6.265, 3.812, 5.751], [6.087, 4.226, 11.389], [0.306, 9.538, 13.162], [0.049, 7.833, 8.048], [4.227, 4.524, 17.523], [2.859, 7.511, 6.646], [8.344, 7.161, 12.506], [9.984, 9.557, 6.047], [4.342, 8.967, 12.058], [9.77, 0.587, 6.539], [8.905, 3.641, 21.793], [1.912, 8.892, 21.8], [7.155, 10.306, 22.279], [3.655, 1.246, 23.807], [6.541, 10.202, 19.181], [2.022, 1.066, 19.616], [1.768, 4.206, 19.0], [5.407, 2.393, 23.381], [6.234, 7.366, 15.237], [1.808, 3.255, 17.151], [3.66, 8.937, 23.758], [7.824, 3.397, 16.149], [2.236, 0.623, 17.679], [1.908, 6.17, 21.991], [7.158, 6.497, 23.803], [3.89, 7.488, 20.048], [7.156, 5.056, 22.277], [1.907, 3.642, 21.796], [0.168, 7.552, 19.475], [5.41, 3.639, 21.794], [3.656, 10.305, 22.282], [5.78, 2.412, 18.605], [8.906, 8.89, 21.797], [7.808, 5.841, 18.424], [0.158, 6.496, 23.805], [5.405, 0.919, 21.993], [7.157, 1.247, 23.803], [0.84, 4.442, 14.488], [0.428, 7.457, 17.23], [0.113, 4.777, 20.116], [8.906, 2.394, 23.378], [3.658, 3.688, 23.752], [3.444, 4.947, 20.148], [1.909, 7.641, 23.383], [1.907, 0.92, 21.992], [0.156, 1.248, 23.805], [3.659, 6.495, 23.803], [0.46, 2.367, 19.271], [9.002, 6.82, 17.133], [3.242, 2.6, 19.341], [0.157, 10.307, 22.281], [3.657, 5.056, 22.277], [9.317, 8.943, 19.518], [5.003, 8.337, 17.566], [5.125, 4.224, 19.403], [5.109, 6.373, 16.648], [8.788, 3.992, 17.956], [1.385, 5.753, 17.653], [7.264, 4.612, 20.056], [5.408, 7.642, 23.379], [1.907, 2.393, 23.381], [0.156, 8.938, 23.756], [5.615, 8.285, 19.461], [3.32, 10.082, 20.124], [9.797, 9.412, 17.676], [8.907, 0.917, 21.99], [2.183, 8.268, 19.887], [5.405, 8.89, 21.794], [3.429, 9.426, 16.591], [7.583, 1.357, 17.039], [5.408, 6.168, 21.988], [2.064, 8.518, 17.932], [7.154, 8.939, 23.753], [2.245, 8.004, 13.472], [7.157, 3.69, 23.755], [3.34, 7.04, 15.916], [0.154, 3.689, 23.752], [0.157, 5.057, 22.278], [8.908, 7.642, 23.382], [8.908, 6.169, 21.991], [0.355, 10.202, 20.174], [9.189, 3.26, 19.775], [8.132, 1.592, 19.567], [3.658, 2.988, 15.006], [4.354, 9.338, 14.84], [8.433, 9.124, 14.661], [2.142, 9.505, 11.726], [2.414, 4.804, 15.767], [7.644, 7.702, 19.495], [4.731, 0.419, 16.826], [4.632, 5.268, 14.684], [8.716, 9.355, 12.461], [0.21, 7.519, 15.174], [5.24, 3.638, 12.658], [5.766, 6.203, 18.731], [6.485, 10.168, 15.272], [0.154, 0.861, 16.636], [6.867, 5.126, 16.762], [4.277, 7.527, 13.847], [3.823, 2.282, 17.129], [6.715, 8.505, 11.144], [8.359, 7.012, 14.882]]}, "structure_after_r2SCAN": {"cell_angstrom": [10.5, 10.5, 29.0], "elements": "O O O O O O Si O Si Si Si O O O O O Si Si Si O O O O O O Si Si Si O O O Si O O O O Si O O O O Si O O O O Si Si O O Si Si O O Si O O O O O Si Si Si Si O O O Si O O O Si O O Hf O O Hf Hf Hf O O O Hf O O O O Hf O O O Hf O O Hf O O O O Hf O Hf O O Hf O O O O O O Hf Hf Hf O Hf Hf O O O Hf Hf O Hf O O O Hf O Hf O O O O O O O O Hf Hf O O Hf O O O O Lu Lu O O O Lu O O O La La O Lu Lu O Lu", "tags": "01000110010010111010110110011101111010000110111101110000110000011010101022221112112112212212212122211122122221112211111112221112121121212122221111111111111111111111", "positions_angstrom": [[2.609, 7.785, 8.23], [6.166, 5.928, 11.59], [5.663, 5.964, 8.447], [4.306, 8.141, 6.282], [8.296, 1.01, 6.118], [6.711, 10.266, 12.81], [9.202, 3.327, 11.016], [8.242, 5.737, 7.442], [5.286, 4.387, 8.381], [7.041, 1.387, 18.238], [10.488, 8.053, 6.396], [6.395, 3.799, 7.371], [9.803, 3.248, 12.511], [2.153, 3.563, 5.662], [5.369, 3.88, 9.922], [9.547, 9.886, 10.575], [4.997, 3.856, 14.117], [8.825, 5.439, 5.956], [1.275, 7.376, 9.052], [3.838, 4.085, 7.719], [3.794, 1.442, 9.04], [1.514, 9.189, 15.411], [0.274, 1.742, 5.952], [7.658, 3.796, 11.169], [2.968, 1.114, 11.55], [6.728, 1.001, 6.449], [0.624, 3.317, 6.196], [1.1, 8.361, 14.041], [7.862, 6.696, 9.724], [9.362, 1.888, 10.354], [6.477, 1.127, 8.076], [5.198, 0.606, 8.974], [8.726, 4.82, 14.449], [5.752, 0.442, 10.48], [6.187, 3.138, 14.994], [6.797, 8.0, 7.466], [0.918, 4.246, 9.249], [1.538, 8.068, 5.878], [9.853, 0.628, 8.146], [2.889, 5.972, 6.207], [6.051, 10.086, 6.025], [2.554, 1.689, 10.127], [1.265, 0.644, 9.842], [4.785, 4.361, 5.302], [1.964, 3.202, 9.953], [1.431, 5.758, 9.202], [9.986, 3.851, 13.986], [10.113, 0.592, 9.716], [9.567, 6.902, 5.658], [10.043, 4.352, 10.116], [5.791, 9.761, 11.56], [7.322, 7.032, 11.202], [9.976, 4.324, 5.626], [4.895, 9.647, 8.346], [7.15, 6.618, 8.259], [6.222, 2.207, 5.465], [9.533, 2.609, 15.02], [1.314, 8.126, 10.435], [7.487, 4.775, 5.193], [0.604, 3.731, 7.75], [3.409, 4.463, 6.185], [5.507, 8.925, 7.028], [6.265, 3.812, 5.751], [6.131, 4.289, 11.296], [0.425, 9.53, 13.112], [0.049, 7.833, 8.048], [4.495, 4.695, 17.184], [2.859, 7.511, 6.646], [8.358, 7.235, 12.455], [9.984, 9.557, 6.047], [4.388, 9.024, 11.86], [9.77, 0.587, 6.539], [9.018, 3.942, 21.425], [2.025, 9.193, 21.432], [7.269, 10.606, 21.911], [3.769, 1.547, 23.439], [6.618, 10.419, 18.857], [2.03, 1.121, 18.963], [1.893, 4.345, 18.786], [5.52, 2.694, 23.013], [6.298, 7.653, 14.929], [2.001, 3.564, 16.949], [3.774, 9.238, 23.39], [7.896, 3.551, 15.93], [2.164, 0.789, 17.013], [2.022, 6.471, 21.623], [7.271, 6.797, 23.435], [4.066, 7.66, 19.794], [7.27, 5.356, 21.909], [2.021, 3.943, 21.428], [0.293, 7.739, 19.206], [5.523, 3.94, 21.426], [3.77, 10.606, 21.914], [5.964, 2.641, 18.206], [9.02, 9.191, 21.429], [7.956, 6.074, 18.138], [0.272, 6.797, 23.437], [5.519, 1.219, 21.625], [7.271, 1.548, 23.435], [0.896, 4.478, 14.243], [0.648, 7.66, 16.906], [0.168, 5.047, 19.773], [9.019, 2.694, 23.01], [3.772, 3.989, 23.384], [3.597, 5.126, 19.787], [2.023, 7.942, 23.015], [2.021, 1.221, 21.624], [0.27, 1.549, 23.437], [3.772, 6.795, 23.435], [0.607, 2.606, 19.108], [9.195, 7.043, 16.916], [3.322, 2.654, 18.973], [0.27, 10.608, 21.913], [3.771, 5.356, 21.909], [9.46, 9.115, 19.218], [5.106, 8.55, 17.245], [5.301, 4.423, 19.072], [5.218, 6.544, 16.376], [8.842, 4.177, 17.66], [1.551, 5.996, 17.458], [7.37, 4.847, 19.743], [5.521, 7.943, 23.011], [2.021, 2.694, 23.013], [0.27, 9.239, 23.388], [5.731, 8.511, 19.15], [3.376, 10.276, 19.728], [9.94, 9.535, 17.367], [9.02, 1.218, 21.622], [2.316, 8.346, 19.646], [5.519, 9.191, 21.426], [3.457, 9.609, 16.353], [7.719, 1.431, 16.714], [5.521, 6.468, 21.62], [2.22, 8.728, 17.759], [7.268, 9.24, 23.385], [2.312, 7.831, 13.15], [7.271, 3.99, 23.387], [3.423, 7.148, 15.679], [0.268, 3.99, 23.384], [0.27, 5.358, 21.91], [9.021, 7.943, 23.014], [9.021, 6.47, 21.623], [0.416, 10.439, 19.826], [9.334, 3.444, 19.457], [8.232, 1.799, 19.253], [3.631, 3.241, 14.724], [4.27, 9.488, 14.561], [8.712, 9.373, 14.674], [2.203, 9.574, 11.586], [2.427, 5.02, 15.509], [7.748, 7.926, 19.194], [4.793, 0.591, 16.576], [4.812, 5.458, 14.419], [8.76, 9.386, 12.403], [0.214, 7.226, 14.798], [5.334, 3.642, 12.54], [5.91, 6.417, 18.402], [6.458, 10.18, 15.169], [-0.213, 0.42, 15.631], [7.118, 5.501, 16.35], [4.382, 7.608, 13.602], [3.944, 2.504, 16.778], [6.761, 8.544, 11.012], [8.397, 7.009, 14.808]]}, "run_times": ["melt and quench of 2 cells with the learned potential PET-MAD, 64 runs (164 atoms): 2,063 to 4,478 s each on 4 vCPUs (AMD EPYC, Intel Xeon).", "r²SCAN relaxation, 128 runs (164 atoms): 134 to 1,118 s each on 16 vCPUs (AMD EPYC, Intel Xeon).", "HSE06 single point, 4 runs (164 atoms): 460 to 933 s each on 16 vCPUs (AMD EPYC, Intel Xeon)."]}